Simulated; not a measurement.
{"formula": "SrAl2Si2", "space_group": "P-3m1", "property": "optical response and colour of a metal", "method": {"name": "r²SCAN", "program": "dft", "known_error": "In our tests on 21 metals, its reflectance near 633 nm missed the measured one by 4 percentage points in the median, but by 19 to 28 in copper, TiN and AuAl₂, and in an earlier test by 38 in VN."}, "notes": ["The spectrum is that of independent particles, without local fields or spin–orbit coupling. The free electrons' damping isn't calculated, but taken as 0.1 eV. The transitions between bands are smeared by 0.1 eV, and their lifetimes, which would smooth peaks and dips, are left out.", "A reflectance is a flat surface's at normal incidence, and the colour is that of its mirror reflection in daylight. They and ε are means over polarisations. The film is free-standing and has that mean ε, and the sunlight is AM1.5G. The sphere is far smaller than the wavelength, and a value for a range is a mean over photon energy."], "caution": "Some of these results are doubtful; see the notes after them.", "structure": {"cell": {"a": 4.191, "c": 7.442}, "sites": [["Sr", "1a", 0, 0, 0], ["Al", "2d", "1/3", "2/3", 0.3757], ["Si", "2d", "1/3", "2/3", 0.7226]], "relaxed_in": "r²SCAN", "starting_structure": "a calculated one from the Materials Project"}, "values": {"unscreened_plasma_energy_of_free_electrons_eV": null, "polarisation_of_plasmon_and_onset": "none, as they are those of the mean ε", "lowest_plasmon_eV": null, "interband_onset_eV": null, "reflectance_percent": {"450 nm": 50, "550 nm": 43, "633 nm": 42, "650 nm": 42}, "permittivity_at_633_nm": {"ε1": 18, "ε2": 9.5}, "interband_ε2": {"0.5 eV": 0.7, "0.75 eV": 0.24, "1 eV": 0.18, "1.25 eV": 3.4, "1.5 eV": 8.5, "2 eV": 9.7, "3 eV": 25, "5 eV": 11}, "colour_CIELAB": {"L*": 72, "a*": 1, "b*": -6, "C*": 6}, "sunlight_absorbed_by_an_opaque_piece_percent": 58, "daylight_through_a_10_nm_film_percent": 30, "width_of_hyperbolic_range_eV": 0.0, "absorption_of_a_small_sphere_in_water_um2_per_um3": {"400 to 700 nm": 5.8, "700 to 1350 nm": 1.4}, "mean_interband_ε2_from_800_to_2500_nm": 2.3}, "ground_state": {"method": "r²SCAN", "program": "dft", "energy_above_hull_meV_per_atom": 0, "magnetic_order": "none"}, "notes_on_the_results": {"notes": ["In this method it is a semimetal, whose few free carriers depend on how the Fermi level is smeared. Their plasma energy comes out about 1.2 eV (1.4 across c and 0.7 along c), which is too rough to count as a value, and the plasmon gets none either.", "Up to 8 eV, the mean ε₂ of the transitions between bands has a local peak of 25 at 3.0 eV. It is already over 1 at 0.3 eV, the lowest energy that is looked at, so no onset is given. But it falls under 1 higher up. Counting only energies below 5 eV, it stays there longest from 0.45 eV, and that stretch ends at 1.14 eV.", "At 633 nm, depending on the polarisation, it reflects 41% across c and 44% along c, a contrast of 3 points.", "The absorption of a small sphere of it in water has no strong, clear peak between 0.5 and 5 eV, but rises to 38 μm² per μm³ by 5 eV. The sphere's plasmon needs ε₁ near −3.5 and a small ε₂.", "From 3.70 eV to 4.49 eV, ε₁ is negative for one polarisation and positive for another, and that is the widest of several such stretches. But to count as hyperbolic it has to be larger in size than ε₂ in both, and no such range is 0.05 eV wide. Within that stretch it comes nearest at 4.32 eV, where ε is −6.5 + 17i across c and 6.8 + 22i along c.", "The remaining notes are on the crystal's structure and ground state.", "Learned potentials relaxed some other structures of this formula and put them higher, and DFT didn't calculate them, so one may still be lower."]}, "run_times": {"this_property": ["r²SCAN single point with independent-particle optics (5 atoms, 648 k-points, 38 empty bands): 7.3 min on 4 vCPUs (Intel Xeon)."]}}